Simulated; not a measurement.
{"formula": "LaY3Mn4Si4", "space_group": "P4mm", "property": "orbital make-up of the electronic states", "method": {"name": "r²SCAN, with Löwdin's projections of the states", "program": "our DFT code", "known_error": "In our tests on 61 crystals, our DFT code and VASP agreed within 0.05 eV on a centre and 1 point on a share nine times in ten, but another choice of orbitals often changes a share by 10 to 60% of itself, and typically moves a centre by 0.1 eV, or by 0.3 for an early metal's d and 0.7 for a metal's p."}, "notes": ["Our DFT code projects the states on free atoms' orbitals, made orthogonal by Löwdin's method, and our own script averages over energy, so counts and shares are approximate.", "A shell's centre is the mean energy of the middle 80% of its filled states, over all its element's atoms, and its marks are the means around their 10% and 90% points. Its count includes its share of the bonds, so a formally empty shell has one too.", "Energies are from the Fermi level, and states are counted down to −12 eV, or −17 for La 5d, Y 4d and Si 3p. A shell may have gaps between its marks, so its centre is a mean and needn't be a level. Weight in a distant band can pull a mark far out, and the centre too.", "Densities of states are of both spins, and are converged to about 5%, except beside narrow peaks and in dips. Those at the Fermi level are averaged over about 0.1 eV, so beside a steep edge they take in its tail.", "The rest of the states lies in shells that aren't named, such as most elements' outer s, or in no orbital, as between the atoms. Most metals' empty p shells aren't projected on, so their neighbours' counts and shares take in part of that weight.", "The d shells of La and Y are wide enough to take in part of the neighbours' states, so their weight in the filled states and at the Fermi level can be too high.", "The f shell of La is empty in the free atom, so its count is mixed in from other states, and its weight in the filled states and at the Fermi level depends much on the projection.", "The remaining notes are on the crystal's structure and ground state.", "r²SCAN can give a metal moments that are too large, or that the real one lacks, and can choose the wrong order.", "r²SCAN's large moments on Mn made several metals' volumes over 5% too large in our tests."], "structure": {"cell": {"a": 4.068, "c": 14.543}, "sites": [["La", "1a", 0, 0, 0], ["Y", "1a", 0, 0, 0.5024], ["Y", "1b", 0.5, 0.5, 0.1668], ["Y", "1b", 0.5, 0.5, 0.6537], ["Mn", "2c", 0.5, 0, 0.334], ["Mn", "2c", 0.5, 0, 0.822], ["Si", "1a", 0, 0, 0.2278], ["Si", "1a", 0, 0, 0.7149], ["Si", "1b", 0.5, 0.5, 0.4417], ["Si", "1b", 0.5, 0.5, 0.9258]], "relaxed_in": "r²SCAN", "starting_structure": "a calculated one from the Materials Project"}, "values": {"filled_shells": {"La 5d": {"electrons_per_atom": 2.4, "centre_eV": -2.19, "lower_mark_eV": -6.4, "upper_mark_eV": -0.4}, "La 4f": {"electrons_per_atom": 0.2, "centre_eV": -1.74, "lower_mark_eV": -4.7, "upper_mark_eV": -0.3}, "Y 4d": {"electrons_per_atom": 2.1, "centre_eV": -2.19, "lower_mark_eV": -6.5, "upper_mark_eV": -0.4}, "Mn 3d": {"electrons_per_atom": 5.6, "centre_eV": -3.33, "lower_mark_eV": -4.5, "upper_mark_eV": -1.3}, "Si 3p": {"electrons_per_atom": 3.4, "centre_eV": -2.83, "lower_mark_eV": -4.8, "upper_mark_eV": -1.2}}, "states_at_the_fermi_level_per_eV_per_atom": 0.42, "mean_states_per_eV_per_atom_in_ranges_from_the_fermi_level": {"−1.5 to 0 eV": 0.5, "−0.3 to 0 eV": 0.36, "0 to 0.3 eV": 0.73, "0 to 1.5 eV": 0.9}, "shares_at_the_fermi_level_percent": {"Mn 3d": 41, "Y 4d": 28, "La 5d": 12, "Si 3p": 5, "La 4f": 2, "the rest": 12}, "states_at_the_fermi_level_per_eV_per_atom_of_its_element": {"La 5d": 0.6, "La 4f": 0.077, "Y 4d": 0.48, "Mn 3d": 0.52, "Si 3p": 0.059}}, "ground_state": {"method": "r²SCAN", "program": "our DFT code", "energy_above_hull_meV_per_atom": 12, "magnetic_order": "antiferromagnetic"}, "notes_on_the_results": {"notes": ["Within 1.5 eV of the Fermi level the density of states, per eV and atom and averaged over about 0.1 eV, is highest (1.33) at +1.45 eV. Within 1.5 eV of the Fermi level it is lowest (0.30) at −0.10 eV."]}, "run_times": {"this_property": ["Our DFT code, r²SCAN single point with density of states (24 atoms, 243 k-points, 768-point k-mesh for the density of states, spin-polarised): 1.7 min on 16 vCPUs (AMD EPYC)."]}}